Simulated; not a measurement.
{"series": "The ions of Mn(OH)X, in the gas", "what_changes": "the ligand X", "about": "These values are gathered from the members' own records, and the series may have further members that aren't given here. A pair of members is compared in the methods that have both. The methods disagree on it if two put it in opposite orders, each by more than any stated margin, and it's otherwise too close to tell if one is within that margin. Signs are counted likewise. A percentage is null where the mean size is within the margin. Agreement between methods doesn't show that they're right.", "quantities": [{"quantity": "the vertical ionisation energy, in eV", "methods_and_checks": ["Single points in PySCF, in a triple-zeta basis with diffuse functions (quadruple zeta for CCSD(T)), on ωB97X-D3(BJ) structures, with a shared spin–orbit shift and, unless the value is vertical, zero-point energy. A member may never have been made. The check that follows covers only the members that are marked as within it. On 24 measured vertical ionisation energies of transition metals' compounds (d⁰ and d¹⁰ halides and oxides, metallocenes and two carbonyls), ωB97M-V is off by a mean of 0.22 eV (2.3%), which passes the limit of 5% that was set beforehand, as do its trends."], "members": [{"member": "MnCp(OH) (X = Cp)", "note": "In ωB97M-V, MnCp(OH)⁺ at the neutral's structure is a mixture of spins (⟨S²⟩ is 6.50, against 6.00 for a pure quintet), and no energy is corrected for that.", "ωB97M-V": 8.01, "PBE0-D3(BJ)": 7.84, "r²SCAN-D4": 7.55, "B2GP-PLYP-D3(BJ)": 8.17, "CCSD(T)": 8.1}, {"member": "Mn(EtCp)(OH) (X = EtCp, ethylcyclopentadienyl)", "note": "In ωB97M-V, Mn(EtCp)(OH)⁺ at the neutral's structure is a mixture of spins (⟨S²⟩ is 6.62, against 6.00 for a pure quintet), and no energy is corrected for that.", "ωB97M-V": 7.76, "PBE0-D3(BJ)": 7.62, "r²SCAN-D4": 7.34, "B2GP-PLYP-D3(BJ)": 7.9}, {"member": "Mn(OH)2 (X = OH, hydroxo)", "note": "In the reference determinant of CCSD(T), Mn(OH)2⁺ at the neutral's structure is a mixture of spins (⟨S²⟩ is 6.61, against 6.00 for a pure quintet), which makes CCSD(T) and B2GP-PLYP-D3(BJ) less sure.", "ωB97M-V": 9.95, "PBE0-D3(BJ)": 9.7, "r²SCAN-D4": 9.35, "B2GP-PLYP-D3(BJ)": 10.08, "CCSD(T)": 10.12}, {"member": "Mn(OH)(acac) (X = acac, acetylacetonato)", "note": "In the reference determinant of B2GP-PLYP-D3(BJ), Mn(OH)(acac)⁺ at the neutral's structure is a mixture of spins (⟨S²⟩ is 7.06, against 6.00 for a pure quintet), which makes B2GP-PLYP-D3(BJ) less sure. In B2GP-PLYP-D3(BJ), Mn(OH)(acac)⁺ at the neutral's structure slid away from the electronic state that it started in.", "ωB97M-V": 8.62, "PBE0-D3(BJ)": 8.28, "r²SCAN-D4": 7.77, "B2GP-PLYP-D3(BJ)": 8.82}, {"member": "Mn(OH)(hfac) (X = hfac, hexafluoroacetylacetonato)", "note": "In the reference determinant of B2GP-PLYP-D3(BJ), Mn(OH)(hfac)⁺ at the neutral's structure is a mixture of spins (⟨S²⟩ is 6.89, against 6.00 for a pure quintet), which makes B2GP-PLYP-D3(BJ) less sure. In B2GP-PLYP-D3(BJ), Mn(OH)(hfac)⁺ at the neutral's structure slid away from the electronic state that it started in.", "ωB97M-V": 9.78, "PBE0-D3(BJ)": 9.43, "r²SCAN-D4": 8.87, "B2GP-PLYP-D3(BJ)": 10.31}, {"member": "Mn(OH)(Me-amd) (X = Me-amd, N,N'-dimethylacetamidinato)", "note": "In ωB97M-V, Mn(OH)(Me-amd)⁺ at the neutral's structure is a mixture of spins (⟨S²⟩ is 6.98, against 6.00 for a pure quintet), and no energy is corrected for that.", "ωB97M-V": 7.64, "PBE0-D3(BJ)": 7.5, "r²SCAN-D4": 7.36, "B2GP-PLYP-D3(BJ)": 7.73}], "agreement": {"margin": 0.05, "all methods": {"on_each_member's_sign": {"agree": 6, "disagree": 0}, "on_each_pair's_order": {"agree": 13, "disagree": 1, "too_close_to_tell": 1}}, "PBE0-D3(BJ) against ωB97M-V": {"on_each_member's_sign": {"agree": 6, "disagree": 0}, "on_each_pair's_order": {"agree": 15, "disagree": 0}, "mean_difference": -0.232, "mean_absolute_difference_as_percent_of_the_mean_size": 2.7, "mean_absolute_difference_in_changes_between_members_as_percent_of_their_mean_size": 9.5}, "r²SCAN-D4 against ωB97M-V": {"on_each_member's_sign": {"agree": 6, "disagree": 0}, "on_each_pair's_order": {"agree": 14, "disagree": 0, "too_close_to_tell": 1}, "mean_difference": -0.587, "mean_absolute_difference_as_percent_of_the_mean_size": 6.8, "mean_absolute_difference_in_changes_between_members_as_percent_of_their_mean_size": 25.1}, "B2GP-PLYP-D3(BJ) against ωB97M-V": {"on_each_member's_sign": {"agree": 6, "disagree": 0}, "on_each_pair's_order": {"agree": 14, "disagree": 1}, "mean_difference": 0.208, "mean_absolute_difference_as_percent_of_the_mean_size": 2.4, "mean_absolute_difference_in_changes_between_members_as_percent_of_their_mean_size": 13.3}, "CCSD(T) against ωB97M-V": {"on_each_member's_sign": {"agree": 2, "disagree": 0}, "on_each_pair's_order": {"agree": 1, "disagree": 0}, "mean_difference": 0.13, "mean_absolute_difference_as_percent_of_the_mean_size": 1.4, "mean_absolute_difference_in_changes_between_members_as_percent_of_their_mean_size": 4.1}}}, {"quantity": "the adiabatic ionisation energy, in eV", "methods_and_checks": ["Single points in PySCF, in a triple-zeta basis with diffuse functions (quadruple zeta for CCSD(T)), on ωB97X-D3(BJ) structures, with a shared spin–orbit shift and, unless the value is vertical, zero-point energy. A member may never have been made. Each ion has the lowest form that any start reached. Other isomers weren't searched for, and may lie lower. The check that follows covers only the members that are marked as within it. On 23 measured adiabatic ionisation energies of transition metals' compounds (small oxides, carbonyls, Cp compounds and three monofluorides), ωB97M-V is off by a mean of 0.22 eV (2.9%), which passes the limit of 5% that was set beforehand, as do its trends."], "members": [{"member": "MnCp(OH) (X = Cp)", "note": "In the reference determinant of B2GP-PLYP-D3(BJ), MnCp(OH)⁺ is a mixture of spins (⟨S²⟩ is 6.64, against 6.00 for a pure quintet), which makes B2GP-PLYP-D3(BJ) less sure.", "ωB97M-V": 7.77, "PBE0-D3(BJ)": 7.63, "r²SCAN-D4": 7.34, "B2GP-PLYP-D3(BJ)": 7.98, "CCSD(T)": 7.84}, {"member": "Mn(EtCp)(OH) (X = EtCp, ethylcyclopentadienyl)", "note": "In the reference determinant of B2GP-PLYP-D3(BJ), Mn(EtCp)(OH)⁺ is a mixture of spins (⟨S²⟩ is 6.70, against 6.00 for a pure quintet), which makes B2GP-PLYP-D3(BJ) less sure.", "ωB97M-V": 7.42, "PBE0-D3(BJ)": 7.31, "r²SCAN-D4": 7.01, "B2GP-PLYP-D3(BJ)": 7.66}, {"member": "Mn(OH)2 (X = OH, hydroxo)", "ωB97M-V": 9.26, "PBE0-D3(BJ)": 9.16, "r²SCAN-D4": 8.8, "B2GP-PLYP-D3(BJ)": 9.44, "CCSD(T)": 9.41}, {"member": "Mn(OH)(acac) (X = acac, acetylacetonato)", "ωB97M-V": 7.63, "PBE0-D3(BJ)": 7.42, "r²SCAN-D4": 6.99, "B2GP-PLYP-D3(BJ)": 7.71}, {"member": "Mn(OH)(hfac) (X = hfac, hexafluoroacetylacetonato)", "ωB97M-V": 8.71, "PBE0-D3(BJ)": 8.52, "r²SCAN-D4": 8.09, "B2GP-PLYP-D3(BJ)": 8.83}, {"member": "Mn(OH)(Me-amd) (X = Me-amd, N,N'-dimethylacetamidinato)", "ωB97M-V": 7.27, "PBE0-D3(BJ)": 7.08, "r²SCAN-D4": 6.71, "B2GP-PLYP-D3(BJ)": 7.3}], "agreement": {"margin": 0.05, "all methods": {"on_each_member's_sign": {"agree": 6, "disagree": 0}, "on_each_pair's_order": {"agree": 14, "disagree": 0, "too_close_to_tell": 1}}, "PBE0-D3(BJ) against ωB97M-V": {"on_each_member's_sign": {"agree": 6, "disagree": 0}, "on_each_pair's_order": {"agree": 15, "disagree": 0}, "mean_difference": -0.157, "mean_absolute_difference_as_percent_of_the_mean_size": 2.0, "mean_absolute_difference_in_changes_between_members_as_percent_of_their_mean_size": 6.0}, "r²SCAN-D4 against ωB97M-V": {"on_each_member's_sign": {"agree": 6, "disagree": 0}, "on_each_pair's_order": {"agree": 14, "disagree": 0, "too_close_to_tell": 1}, "mean_difference": -0.52, "mean_absolute_difference_as_percent_of_the_mean_size": 6.5, "mean_absolute_difference_in_changes_between_members_as_percent_of_their_mean_size": 13.0}, "B2GP-PLYP-D3(BJ) against ωB97M-V": {"on_each_member's_sign": {"agree": 6, "disagree": 0}, "on_each_pair's_order": {"agree": 14, "disagree": 0, "too_close_to_tell": 1}, "mean_difference": 0.143, "mean_absolute_difference_as_percent_of_the_mean_size": 1.8, "mean_absolute_difference_in_changes_between_members_as_percent_of_their_mean_size": 10.7}, "CCSD(T) against ωB97M-V": {"on_each_member's_sign": {"agree": 2, "disagree": 0}, "on_each_pair's_order": {"agree": 1, "disagree": 0}, "mean_difference": 0.11, "mean_absolute_difference_as_percent_of_the_mean_size": 1.3, "mean_absolute_difference_in_changes_between_members_as_percent_of_their_mean_size": 5.4}}}, {"quantity": "the adiabatic electron affinity, in eV", "methods_and_checks": ["Single points in PySCF, in a triple-zeta basis with diffuse functions (quadruple zeta for CCSD(T)), on ωB97X-D3(BJ) structures, with a shared spin–orbit shift and, unless the value is vertical, zero-point energy. A member may never have been made. Each ion has the lowest form that any start reached. Other isomers weren't searched for, and may lie lower. The check that follows covers only the members that are marked as within it. On 36 measured adiabatic electron affinities of transition metals' compounds (mostly oxides and carbonyls, with only two halides), ωB97M-V is off by a mean of 0.20 eV (9.8%), which passes the limit of 12% that was set beforehand, as do its trends."], "members": [{"member": "MnCp(OH) (X = Cp)", "note": "In the reference determinant of CCSD(T), MnCp(OH)⁻ is a mixture of spins (⟨S²⟩ is 6.74, against 6.00 for a pure quintet), which makes CCSD(T) and B2GP-PLYP-D3(BJ) less sure.", "ωB97M-V": 0.39, "PBE0-D3(BJ)": 0.27, "r²SCAN-D4": 0.31, "B2GP-PLYP-D3(BJ)": 0.21, "CCSD(T)": 0.26}, {"member": "Mn(EtCp)(OH) (X = EtCp, ethylcyclopentadienyl)", "note": "In ωB97M-V, Mn(EtCp)(OH)⁻ is a mixture of spins (⟨S²⟩ is 6.51, against 6.00 for a pure quintet), and no energy is corrected for that.", "ωB97M-V": 0.4, "PBE0-D3(BJ)": 0.27, "r²SCAN-D4": 0.33, "B2GP-PLYP-D3(BJ)": 0.22}, {"member": "Mn(OH)2 (X = OH, hydroxo)", "note": "In the reference determinant of CCSD(T), Mn(OH)2⁻ is a mixture of spins (⟨S²⟩ is 6.59, against 6.00 for a pure quintet), which makes CCSD(T) and B2GP-PLYP-D3(BJ) less sure.", "ωB97M-V": 0.86, "PBE0-D3(BJ)": 0.67, "r²SCAN-D4": 0.7, "B2GP-PLYP-D3(BJ)": 0.6, "CCSD(T)": 0.69}, {"member": "Mn(OH)(acac) (X = acac, acetylacetonato)", "note": "In ωB97M-V, Mn(OH)(acac)⁻ is a mixture of spins (⟨S²⟩ is 6.93, against 6.00 for a pure quintet), and no energy is corrected for that.", "ωB97M-V": 0.39, "PBE0-D3(BJ)": 0.47, "r²SCAN-D4": 0.59, "B2GP-PLYP-D3(BJ)": 0.29}, {"member": "Mn(OH)(hfac) (X = hfac, hexafluoroacetylacetonato)", "note": "In ωB97M-V, Mn(OH)(hfac)⁻ is a mixture of spins (⟨S²⟩ is 6.95, against 6.00 for a pure quintet), and no energy is corrected for that.", "ωB97M-V": 2.04, "PBE0-D3(BJ)": 2.08, "r²SCAN-D4": 2.17, "B2GP-PLYP-D3(BJ)": 1.92}, {"member": "Mn(OH)(Me-amd) (X = Me-amd, N,N'-dimethylacetamidinato)", "note": "In ωB97M-V, Mn(OH)(Me-amd)⁻ is a mixture of spins (⟨S²⟩ is 6.53, against 6.00 for a pure quintet), and no energy is corrected for that.", "ωB97M-V": 0.08, "PBE0-D3(BJ)": 0.02, "r²SCAN-D4": 0.1, "B2GP-PLYP-D3(BJ)": -0.11}], "agreement": {"margin": 0.05, "all methods": {"on_each_member's_sign": {"agree": 5, "disagree": 1}, "on_each_pair's_order": {"agree": 12, "disagree": 0, "too_close_to_tell": 3}}, "PBE0-D3(BJ) against ωB97M-V": {"on_each_member's_sign": {"agree": 5, "disagree": 0, "too_close_to_tell": 1}, "on_each_pair's_order": {"agree": 12, "disagree": 0, "too_close_to_tell": 3}, "mean_difference": -0.0633, "mean_absolute_difference_as_percent_of_the_mean_size": 14.9, "mean_absolute_difference_in_changes_between_members_as_percent_of_their_mean_size": 17.1}, "r²SCAN-D4 against ωB97M-V": {"on_each_member's_sign": {"agree": 6, "disagree": 0}, "on_each_pair's_order": {"agree": 12, "disagree": 0, "too_close_to_tell": 3}, "mean_difference": 0.00667, "mean_absolute_difference_as_percent_of_the_mean_size": 15.9, "mean_absolute_difference_in_changes_between_members_as_percent_of_their_mean_size": 22.5}, "B2GP-PLYP-D3(BJ) against ωB97M-V": {"on_each_member's_sign": {"agree": 5, "disagree": 1}, "on_each_pair's_order": {"agree": 12, "disagree": 0, "too_close_to_tell": 3}, "mean_difference": -0.172, "mean_absolute_difference_as_percent_of_the_mean_size": 24.8, "mean_absolute_difference_in_changes_between_members_as_percent_of_their_mean_size": 9.0}, "CCSD(T) against ωB97M-V": {"on_each_member's_sign": {"agree": 2, "disagree": 0}, "on_each_pair's_order": {"agree": 1, "disagree": 0}, "mean_difference": -0.15, "mean_absolute_difference_as_percent_of_the_mean_size": 24.0, "mean_absolute_difference_in_changes_between_members_as_percent_of_their_mean_size": 8.5}}}, {"quantity": "the peak of the total cross section for ionisation by electrons, in Å²", "methods_and_checks": ["The binary-encounter-Bethe (BEB) model, on PySCF's Hartree–Fock orbitals with its threshold moved to DFT's ionisation energy, or on G₀W₀'s levels from ωB97X-D3(BJ). Both have core potentials beyond Ne. On 1 measured peak cross section of a transition metal's compound, BEB on Hartree–Fock's levels is off by 0.30 Å² (2.0%), but that is too few to judge."], "members": [{"member": "MnCp(OH) (X = Cp)", "BEB on Hartree–Fock's levels": 15.5, "BEB on G₀W₀'s levels": 17.6}, {"member": "Mn(EtCp)(OH) (X = EtCp, ethylcyclopentadienyl)", "BEB on Hartree–Fock's levels": 20.4, "BEB on G₀W₀'s levels": 23.3}, {"member": "Mn(OH)2 (X = OH, hydroxo)", "BEB on Hartree–Fock's levels": 6.87, "BEB on G₀W₀'s levels": 8.13}, {"member": "Mn(OH)(acac) (X = acac, acetylacetonato)", "BEB on Hartree–Fock's levels": 17.9, "BEB on G₀W₀'s levels": 21.3}, {"member": "Mn(OH)(hfac) (X = hfac, hexafluoroacetylacetonato)", "BEB on Hartree–Fock's levels": 19.2, "BEB on G₀W₀'s levels": 23.4}, {"member": "Mn(OH)(Me-amd) (X = Me-amd, N,N'-dimethylacetamidinato)", "BEB on Hartree–Fock's levels": 18.6, "BEB on G₀W₀'s levels": 21.7}], "agreement": {"BEB on G₀W₀'s levels against BEB on Hartree–Fock's levels": {"on_each_member's_sign": {"agree": 6, "disagree": 0}, "on_each_pair's_order": {"agree": 14, "disagree": 1}, "mean_difference": 2.83, "mean_absolute_difference_as_percent_of_the_mean_size": 17.2, "mean_absolute_difference_in_changes_between_members_as_percent_of_their_mean_size": 23.7}}}, {"quantity": "the mean static electronic polarisability, in Å³", "methods_and_checks": ["ωB97M-V without its VV10 term, in PySCF, with all electrons in x2c-TZVPPall and diffuse functions. The polarisability is the electronic part alone, from the dipole in small static fields. The check that follows covers only the members that are marked as within it. On 16 measured polarisabilities (of hydrides, halides, three metallocenes and OsO4), ωB97M-V is off by a mean of 0.31 Å³ (3.6%), which passes the limit of 6% that was set beforehand, as do its trends."], "members": [{"member": "MnCp(OH) (X = Cp)", "ωB97M-V": 12.5}, {"member": "Mn(EtCp)(OH) (X = EtCp, ethylcyclopentadienyl)", "ωB97M-V": 16.1}, {"member": "Mn(OH)2 (X = OH, hydroxo)", "ωB97M-V": 5.52}, {"member": "Mn(OH)(acac) (X = acac, acetylacetonato)", "ωB97M-V": 15.1}, {"member": "Mn(OH)(hfac) (X = hfac, hexafluoroacetylacetonato)", "ωB97M-V": 15.5}, {"member": "Mn(OH)(Me-amd) (X = Me-amd, N,N'-dimethylacetamidinato)", "ωB97M-V": 14.7}]}]}